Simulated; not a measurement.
{"formula": "Sc6GeP2Te3", "space_group": "C2/m", "property": "optical response and colour of a metal", "method": {"name": "r²SCAN", "program": "dft", "known_error": "In our tests on 21 metals, its reflectance near 633 nm missed the measured one by 4 percentage points in the median, but by 19 to 28 in copper, TiN and AuAl₂, and in an earlier test by 38 in VN."}, "notes": ["The spectrum is that of independent particles, without local fields or spin–orbit coupling. The free electrons' damping isn't calculated, but taken as 0.1 eV. The transitions between bands are smeared by 0.1 eV, and their lifetimes, which would smooth peaks and dips, are left out.", "A reflectance is a flat surface's at normal incidence, and the colour is that of its mirror reflection in daylight. They and ε are means over polarisations. The film is free-standing and has that mean ε, and the sunlight is AM1.5G. The sphere is far smaller than the wavelength, and a value for a range is a mean over photon energy. The dip is the lowest clear local minimum from 390 to 750 nm, and its place is only rough.", "The lowest plasmon is taken as the first energy at which ε₁ rises through zero with an ε₂ under 2, or under 5 if that zero is sharp. The strongest peak of energy loss can lie far higher. Over 8 eV ε₁ often grazes zero, so the plasmon can be many eV wide, and another zero could have counted. Its energy hasn't been tested against measurement."], "structure": {"cell": {"a": 17.505, "b": 3.94, "c": 8.07, "beta": 105.16}, "sites": [["Sc", "4i", 0.1597, 0, 0.11], ["Sc", "4i", 0.1767, 0, 0.5609], ["Sc", "4i", 0.4906, 0, 0.7674], ["Ge", "2a", 0, 0, 0], ["P", "4i", 0.3327, 0, 0.6644], ["Te", "2c", 0, 0, 0.5], ["Te", "4i", 0.3334, 0, 0.1668]], "relaxed_in": "r²SCAN", "starting_structure": "a calculated one from the Alexandria database"}, "values": {"unscreened_plasma_energy_of_free_electrons_eV": 3.27, "least_unscreened_plasma_energy_over_polarisations_eV": 2.19, "polarisation_of_plasmon_and_onset": "in the direction in which the crystal conducts best", "lowest_plasmon_eV": 16.94, "interband_onset_eV": null, "reflectance_percent": {"450 nm": 35, "550 nm": 35, "633 nm": 39, "650 nm": 40}, "permittivity_at_633_nm": {"ε1": 6.6, "ε2": 12}, "dip_in_reflectance": {"wavelength_nm": 450, "reflectance_percent": 35}, "interband_ε2": {"0.5 eV": 4.4, "0.75 eV": 2.7, "1 eV": 4.6, "1.25 eV": 7.1, "1.5 eV": 11, "2 eV": 12, "3 eV": 9.9, "5 eV": 8.8}, "colour_CIELAB": {"L*": 67, "a*": 3, "b*": 2, "C*": 4}, "sunlight_absorbed_by_an_opaque_piece_percent": 61, "daylight_through_a_10_nm_film_percent": 40, "width_of_hyperbolic_range_eV": 0.23, "absorption_of_a_small_sphere_in_water_um2_per_um3": {"400 to 700 nm": 13, "700 to 1350 nm": 6.2}, "mean_interband_ε2_from_800_to_2500_nm": 5.6}, "ground_state": {"method": "r²SCAN", "program": "dft", "energy_above_hull_meV_per_atom": 30, "magnetic_order": "none"}, "notes_on_the_results": {"notes": ["The free electrons' plasma energy is 3.27 eV (3.8 along b, 3.6 at 48° from a and 2.2 at 32° from c). The plasmon is given for light polarised in the direction in which the crystal conducts best. That polarisation's ε₁ first rises through zero at 0.97 eV, but with an ε₂ of 8.0 that is too damped to count as a plasmon. The lowest zero that is sharp, or has little loss, is the plasmon at 16.94 eV.", "Up to 8 eV, the mean ε₂ of the transitions between bands has local peaks of 12 at 1.8 eV and 12 at 4.2 eV. For light polarised in the direction in which the crystal conducts best, the ε₂ of the transitions between bands is already over 1 at 0.3 eV, the lowest energy that is looked at, so no onset is given. A clear window, in which it stays under 1 just above the plasmon, is looked for only where the plasmon lies under 5 eV.", "At 633 nm, depending on the polarisation, the reflectance runs from 38 to 42%, a contrast of 4 points.", "Between 0.5 and 5 eV, a small sphere of it in water absorbs with its most prominent peak at 0.87 eV, where its cross-section for each volume is 10 μm² per μm³ and ε is −3.6 + 5.2i for the polarisation that absorbs most. By 5 eV that cross-section has risen further, to 52. The sphere's plasmon needs ε₁ near −3.5 and a small ε₂.", "From 0.61 eV to 0.84 eV the crystal is hyperbolic: ε₁ is negative for one polarisation and positive for another, and in both larger in size than ε₂. The loss matters least at 0.67 eV, where ε is −19 + 8.6i at 48° from a and 6.0 + 2.6i at 33° from c. Its lower end is set by the positive ε₁, and just beyond it ε is 2.8 + 3.2i at 34° from c. Its upper end is set by the negative ε₁, and just beyond it ε is −4.8 + 5.3i at 47° from a."]}, "run_times": {"this_property": ["r²SCAN single point with independent-particle optics (12 atoms, 240 k-points, 120-point k-mesh for the optics, 176 bands, k·p interpolation between the k-points): 65 s on 16 vCPUs (AMD EPYC)."]}}